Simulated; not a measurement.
{"formula": "PdGaAl4", "space_group": "I4_1/amd", "property": "orbital make-up of the electronic states", "method": {"name": "r²SCAN, with Löwdin's projections of the states", "program": "our DFT code", "known_error": "In our tests on 61 crystals, our DFT code and VASP agreed within 0.05 eV on a centre and 1 point on a share nine times in ten, but another choice of orbitals often changes a share by 10 to 60% of itself, and typically moves a centre by 0.1 eV, or by 0.3 for an early metal's d and 0.7 for a metal's p."}, "notes": ["Our DFT code projects the states on free atoms' orbitals, made orthogonal by Löwdin's method, and our own script averages over energy, so counts and shares are approximate.", "A shell's centre is the mean energy of the middle 80% of its filled states, over all its element's atoms, and its marks are the means around their 10% and 90% points. Its count includes its share of the bonds, so a formally empty shell has one too.", "Energies are from the Fermi level, and states are counted down to −12 eV, or −17 for Ga 4s, Ga 4p and Al 3p. A shell may have gaps between its marks, so its centre is a mean and needn't be a level. Weight in a distant band can pull a mark far out, and the centre too.", "Densities of states are of both spins, and are converged to about 5%, except beside narrow peaks and in dips. Those at the Fermi level are averaged over about 0.1 eV, so beside a steep edge they take in its tail.", "The rest of the states lies in shells that aren't named, such as most elements' outer s, or in no orbital, as between the atoms. Most metals' empty p shells aren't projected on, so their neighbours' counts and shares take in part of that weight."], "values": {"filled_shells": {"Pd 4d": {"electrons_per_atom": 9.3, "centre_eV": -4.75, "lower_mark_eV": -6.0, "upper_mark_eV": -3.3}, "Ga 4s": {"electrons_per_atom": 1.0, "centre_eV": -7.49, "lower_mark_eV": -10.3, "upper_mark_eV": -3.0}, "Ga 4p": {"electrons_per_atom": 2.6, "centre_eV": -3.83, "lower_mark_eV": -7.6, "upper_mark_eV": -1.0}, "Al 3p": {"electrons_per_atom": 2.0, "centre_eV": -3.85, "lower_mark_eV": -8.4, "upper_mark_eV": -0.8}}, "states_at_the_fermi_level_per_eV_per_atom": 0.22, "mean_states_per_eV_per_atom_in_ranges_from_the_fermi_level": {"−1.5 to 0 eV": 0.29, "−0.3 to 0 eV": 0.23, "0 to 0.3 eV": 0.23, "0 to 1.5 eV": 0.25}, "shares_at_the_fermi_level_percent": {"Al 3p": 59, "Ga 4p": 17, "Pd 4d": 4, "Ga 4s": 2, "the rest": 19}, "states_at_the_fermi_level_per_eV_per_atom_of_its_element": {"Pd 4d": 0.047, "Ga 4s": 0.024, "Ga 4p": 0.23, "Al 3p": 0.2}}, "structure": {"origin_choice": 2, "cell": {"a": 5.943, "c": 11.927}, "sites": [["Pd", "4a", 0, 0.75, 0.125], ["Ga", "4b", 0, 0.25, 0.375], ["Al", "16f", 0.2386, 0, 0]], "relaxed_in": "r²SCAN", "starting_structure": "a calculated one from the Alexandria database"}, "ground_state": {"method": "r²SCAN", "program": "our DFT code", "energy_above_hull_meV_per_atom": 0, "magnetic_order": "none"}, "notes_on_the_results": {"notes": ["Within 1.5 eV of the Fermi level the density of states, per eV and atom and averaged over about 0.1 eV, is highest (0.37) at the lower end of that range. Within 1.5 eV of the Fermi level it is lowest (0.21) at +0.45 eV.", "The remaining notes are on the crystal's structure and ground state.", "The crystal's relaxation began in space group Imma with 12 atoms in the primitive cell, and ended within 0.03 Å of the higher symmetry of space group I4_1/amd."]}, "run_times": {"this_property": ["Our DFT code, r²SCAN single point with density of states (12 atoms, 7×7×7 k-mesh, 13×13×13 k-mesh for the density of states): 15 s on 16 vCPUs (AMD EPYC)."]}}